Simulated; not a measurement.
{"formula": "Ca2Ta2O7", "space_group": "Cmcm", "property": "large polarons", "method": {"name": "r²SCAN, by Fröhlich's model and Feynman's solution of it, from the band masses, the Born charges and the vibrations at Γ", "program": "dft", "known_error": "In our tests on six simple semiconductors and halides, the electrons' coupling lay within 20% of the value that follows from measurements in five (listed by Devreese, arXiv:cond-mat/0004497) and was half of it in CuCl (whose measured phonon we took from memory), and holes, edges of d or f bands and compounds of Pb, Bi or Po weren't tested."}, "notes": ["The values leave out spin–orbit coupling.", "The remaining notes are on the crystal's structure and ground state.", "In a wide-gap oxide of Ti, V, Nb, Ta, Mo or W, the gap in r²SCAN is typically 0 to 15% below the measured edge of absorption, by our tests."], "caution": "The crystal's structure or ground state is in some doubt; see the notes after the results.", "values": {"electron_frohlich_coupling": null, "electron_polaron_binding_meV": null, "electron_polaron_mass_m_e": null, "hole_frohlich_coupling": null, "hole_polaron_binding_meV": null, "hole_polaron_mass_m_e": null, "mean_longitudinal_polar_phonon_meV": null}, "structure": {"cell": {"a": 3.892, "b": 27.05, "c": 5.585}, "sites": [["Ca", "4c", 0, 0.2808, 0.25], ["Ca", "4c", 0, 0.5566, 0.25], ["Ta", "4c", 0, 0.1603, 0.25], ["Ta", "4c", 0, 0.9457, 0.25], ["O", "4a", 0, 0, 0], ["O", "4c", 0, 0.454, 0.25], ["O", "4c", 0, 0.6485, 0.25], ["O", "8f", 0, 0.099, 0.0142], ["O", "8f", 0, 0.2079, 0.0048]], "relaxed_in": "r²SCAN", "starting_structure": "a guess, made by putting other elements into another crystal's structure, and relaxing or resizing it with learned potentials"}, "ground_state": {"method": "r²SCAN", "program": "dft", "energy_above_hull_meV_per_atom": 36, "magnetic_order": "none"}, "notes_on_the_results": {"notes": ["A vibration at Γ is imaginary, at 151i cm⁻¹, so the crystal would distort. That vibration's kinetic energy is 93% O. The model can't be solved with that vibration. ε∞, which doesn't depend on the vibrations, is 4.16.", "The remaining notes are on the crystal's structure and ground state.", "The crystal lies 36 meV per atom above another structure of this formula, one built by analogy with a form of Ca₂Nb₂O₇, in space group P2_1.", "Another structure of this formula, a measured one (COD 1001177) in space group Fd-3m, lies 21 meV per atom below the crystal."]}, "run_times": {"this_property": ["r²SCAN DFPT Γ-point phonons, permittivity and Born charges with their ground state (22 atoms, 40 k-points, further k-points of its own for the field's response): 96 s on 16 vCPUs (Intel Xeon).", "r²SCAN single point with band energies, 2 runs (22 atoms, 40 k-points): 7 s (bands at 56 k-points) and 17 s (bands at 99 k-points) on 16 vCPUs.", "r²SCAN single point with band energies, 3 runs (22 atoms, 40 k-points): from 17 s (bands at 1 k-point) to 22 s (bands at 10 k-points) on 4 vCPUs (Intel Xeon), summing to 59 s.", "Together these used 36 vCPU-minutes."]}}